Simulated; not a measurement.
{"material": "amorphous Ba₂Nb₂O₇ on GaN", "family": "amorphous insulators on GaN and silicon carbide", "design": {"channel": "GaN", "host": "Ba", "guest": "Nb", "share": 0.5, "nitrogen": 0}, "what": "one periodic stack of amorphous Ba₂Nb₂O₇ and GaN(0001), with two interfaces", "formula": "Ba18Ga120Nb18H18N120O72", "method": "Quenched from the melt with the learned potential PET-MAD, and partly relaxed in r²SCAN with the channel's inner planes held. The barriers use this stack's line-up, HSE06 edges for the channel, and dielectric-dependent PBE0 edges for the vibrating glass. The channel is two mirrored halves, whose backs are capped with hydrogen and face each other across a gap.", "check_against_measurements": {"summary": "Barriers for holes were compared with 18 photoemission values from three groups, mostly of simple oxides on GaN. A change of insulator within one group's values was 0.63 eV off, against 1.03 eV for predicting no change, but among the metal oxides alone it was hardly better than predicting no change. Barriers for electrons failed the same check (1.6 eV off, no better than no change), and oxynitrides, the interface's own dipole and the other properties are unchecked.", "properties": {"barrier for holes": {"bar": "missed, with an error in a change of 0.63 eV, where 0.5 was allowed and predicting no change gives 1.03", "least_change_taken_as_resolved": "0.65 eV"}}, "failed": {"barrier for electrons": "an error in a change of 1.63 eV, against a bar of 0.50 and 1.60 for predicting no change"}}, "known_limit": "Against 12 measured cases on GaN and SiC, ten of this method's conduction edges were within about 0.8 eV, as often high as low. MgO's was about 3 eV too low, and that of an oxide of Al and Ti 1.5 eV too high. So a change in the barrier for electrons between insulators was no better than predicting none.", "caveats": ["By our own rule, a cell is partly crystallised if its cations' strongest Bragg peak is over half a perfect crystal's. Glassy ones have 0.15 to 0.4 of it, and some lie between.", "The hybrid's gaps of these glasses can miss those of real films by about 2 eV either way. Silica's is 9.9 eV against a measured 8.9 (Afanas'ev and Stesmans, 2000), and MgO's barriers on GaN are 2.3 eV for holes and 0.1 for electrons, against a measured 1.2 and 2.8 (Supardan and colleagues, 2019)."], "quench_ps": 13.8, "partly_crystallised": false, "strongest_bragg_peak_of_the_cations": 0.217, "barriers_ev": {"electrons": 1.616, "holes": 1.223}, "r2scan_gap_at_one_k_point_ev": 2.358, "largest_force_left_ev_angstrom": 0.13, "structure_from_learned_potential": {"lattice_angstrom": [[9.567, 5.524, 0.0], [-9.567, 5.524, 0.0], [0.0, 0.0, 51.699]], "sites_fractional": [["Ga", 0.9958, 0.4949, 0.5452], ["Ga", 0.1618, 0.8304, 0.5423], ["Ga", 0.9993, 0.0061, 0.5447], ["Ga", 0.1758, 0.3361, 0.5436], ["Ga", 0.3319, 0.6655, 0.5436], ["Ga", 0.3326, 0.1636, 0.5444], ["Ga", 0.5006, 0.5044, 0.5402], ["Ga", 0.6629, 0.8324, 0.5408], ["Ga", 0.4937, 0.9955, 0.5419], ["Ga", 0.6654, 0.3374, 0.5447], ["Ga", 0.8289, 0.6671, 0.543], ["Ga", 0.8318, 0.1646, 0.5342], ["N", 0.1622, 0.6623, 0.5314], ["N", 0.3289, 0.9975, 0.5298], ["N", 0.1695, 0.1677, 0.5311], ["N", 0.333, 0.5025, 0.5292], ["N", 0.4949, 0.8314, 0.5293], ["N", 0.4979, 0.3317, 0.531], ["N", 0.6678, 0.6698, 0.5287], ["N", 0.8314, 0.998, 0.5287], ["N", 0.6638, 0.1686, 0.5315], ["N", 0.832, 0.4997, 0.5312], ["N", 0.9964, 0.8355, 0.5314], ["N", 0.0034, 0.3313, 0.5306], ["Ga", 0.1665, 0.6662, 0.4932], ["Ga", 0.332, 0.9998, 0.4925], ["Ga", 0.1673, 0.1668, 0.4933], ["Ga", 0.3332, 0.5008, 0.4921], ["Ga", 0.4987, 0.8323, 0.4922], ["Ga", 0.4991, 0.3323, 0.4929], ["Ga", 0.6674, 0.6671, 0.4917], ["Ga", 0.8337, 0.9975, 0.4912], ["Ga", 0.6638, 0.1672, 0.492], ["Ga", 0.8335, 0.5001, 0.4933], ["Ga", 0.9993, 0.8337, 0.4932], ["Ga", 0.0037, 0.3362, 0.4921], ["N", 0.0, 0.5, 0.4801], ["N", 0.1667, 0.8333, 0.4801], ["N", 0.0, 0.0, 0.4801], ["N", 0.1667, 0.3333, 0.4801], ["N", 0.3333, 0.6667, 0.4801], ["N", 0.3333, 0.1667, 0.4801], ["N", 0.5, 0.5, 0.4801], ["N", 0.6667, 0.8333, 0.4801], ["N", 0.5, 0.0, 0.4801], ["N", 0.6667, 0.3333, 0.4801], ["N", 0.8333, 0.6667, 0.4801], ["N", 0.8333, 0.1667, 0.4801], ["Ga", 0.0, 0.5, 0.4422], ["Ga", 0.1667, 0.8333, 0.4422], ["Ga", 0.0, 0.0, 0.4422], ["Ga", 0.1667, 0.3333, 0.4422], ["Ga", 0.3333, 0.6667, 0.4422], ["Ga", 0.3333, 0.1667, 0.4422], ["Ga", 0.5, 0.5, 0.4422], ["Ga", 0.6667, 0.8333, 0.4422], ["Ga", 0.5, 0.0, 0.4422], ["Ga", 0.6667, 0.3333, 0.4422], ["Ga", 0.8333, 0.6667, 0.4422], ["Ga", 0.8333, 0.1667, 0.4422], ["N", 0.1667, 0.6667, 0.4299], ["N", 0.3333, 1.0, 0.4299], ["N", 0.1667, 0.1667, 0.4299], ["N", 0.3333, 0.5, 0.4299], ["N", 0.5, 0.8333, 0.4299], ["N", 0.5, 0.3333, 0.4299], ["N", 0.6667, 0.6667, 0.4299], ["N", 0.8333, 1.0, 0.4299], ["N", 0.6667, 0.1667, 0.4299], ["N", 0.8333, 0.5, 0.4299], ["N", 0.0, 0.8333, 0.4299], ["N", 1.0, 0.3333, 0.4299], ["Ga", 0.1667, 0.6667, 0.392], ["Ga", 0.3333, 1.0, 0.392], ["Ga", 0.1667, 0.1667, 0.392], ["Ga", 0.3333, 0.5, 0.392], ["Ga", 0.5, 0.8333, 0.392], ["Ga", 0.5, 0.3333, 0.392], ["Ga", 0.6667, 0.6667, 0.392], ["Ga", 0.8333, 1.0, 0.392], ["Ga", 0.6667, 0.1667, 0.392], ["Ga", 0.8333, 0.5, 0.392], ["Ga", 0.0, 0.8333, 0.392], ["Ga", 1.0, 0.3333, 0.392], ["N", 0.0, 0.5, 0.3796], ["N", 0.1667, 0.8333, 0.3796], ["N", 0.0, 0.0, 0.3796], ["N", 0.1667, 0.3333, 0.3796], ["N", 0.3333, 0.6667, 0.3796], ["N", 0.3333, 0.1667, 0.3796], ["N", 0.5, 0.5, 0.3796], ["N", 0.6667, 0.8333, 0.3796], ["N", 0.5, 0.0, 0.3796], ["N", 0.6667, 0.3333, 0.3796], ["N", 0.8333, 0.6667, 0.3796], ["N", 0.8333, 0.1667, 0.3796], ["Ga", 0.0, 0.5, 0.3418], ["Ga", 0.1667, 0.8333, 0.3418], ["Ga", 0.0, 0.0, 0.3418], ["Ga", 0.1667, 0.3333, 0.3418], ["Ga", 0.3333, 0.6667, 0.3418], ["Ga", 0.3333, 0.1667, 0.3418], ["Ga", 0.5, 0.5, 0.3418], ["Ga", 0.6667, 0.8333, 0.3418], ["Ga", 0.5, 0.0, 0.3418], ["Ga", 0.6667, 0.3333, 0.3418], ["Ga", 0.8333, 0.6667, 0.3418], ["Ga", 0.8333, 0.1667, 0.3418], ["N", 0.1667, 0.6667, 0.3294], ["N", 0.3333, 1.0, 0.3294], ["N", 0.1667, 0.1667, 0.3294], ["N", 0.3333, 0.5, 0.3294], ["N", 0.5, 0.8333, 0.3294], ["N", 0.5, 0.3333, 0.3294], ["N", 0.6667, 0.6667, 0.3294], ["N", 0.8333, 1.0, 0.3294], ["N", 0.6667, 0.1667, 0.3294], ["N", 0.8333, 0.5, 0.3294], ["N", 0.0, 0.8333, 0.3294], ["N", 1.0, 0.3333, 0.3294], ["H", 0.3333, 1.0, 0.3097], ["H", 0.1667, 0.1667, 0.3097], ["H", 0.3333, 0.5, 0.3097], ["H", 0.5, 0.8333, 0.3097], ["H", 0.6667, 0.6667, 0.3097], ["H", 0.6667, 0.1667, 0.3097], ["H", 0.8333, 0.5, 0.3097], ["H", 0.0, 0.8333, 0.3097], ["H", 1.0, 0.3333, 0.3097], ["Ga", 0.9996, 0.4989, 0.0067], ["Ga", 0.1662, 0.8371, 0.0012], ["Ga", 0.9994, 0.0016, 0.999], ["Ga", 0.1689, 0.3399, 0.0006], ["Ga", 0.3333, 0.6674, 0.9994], ["Ga", 0.3346, 0.1699, 0.0005], ["Ga", 0.4998, 0.4996, 0.0004], ["Ga", 0.6647, 0.8286, 0.9984], ["Ga", 0.5005, 0.0031, 0.0008], ["Ga", 0.6642, 0.3328, 0.9992], ["Ga", 0.8325, 0.6671, 0.0005], ["Ga", 0.8342, 0.1664, 0.9982], ["N", 0.1665, 0.6678, 0.0127], ["N", 0.3337, 0.0024, 0.0132], ["N", 0.1659, 0.1696, 0.0121], ["N", 0.3343, 0.5044, 0.0126], ["N", 0.5001, 0.8338, 0.0117], ["N", 0.502, 0.3347, 0.0134], ["N", 0.6668, 0.6661, 0.0131], ["N", 0.8305, 0.9976, 0.0114], ["N", 0.669, 0.1686, 0.0116], ["N", 0.8322, 0.4991, 0.0123], ["N", 0.9989, 0.8353, 0.0121], ["N", 0.9984, 0.332, 0.0135], ["Ga", 0.1687, 0.6683, 0.051], ["Ga", 0.3341, 0.0011, 0.0505], ["Ga", 0.1666, 0.1666, 0.0499], ["Ga", 0.334, 0.5008, 0.0502], ["Ga", 0.5009, 0.8334, 0.0497], ["Ga", 0.5003, 0.3336, 0.0504], ["Ga", 0.6663, 0.6669, 0.0502], ["Ga", 0.8326, 0.9991, 0.0494], ["Ga", 0.6675, 0.1672, 0.0497], ["Ga", 0.8311, 0.4996, 0.0508], ["Ga", 0.9997, 0.8342, 0.0501], ["Ga", 0.9995, 0.331, 0.0511], ["N", 0.0, 0.5, 0.0626], ["N", 0.1667, 0.8333, 0.0626], ["N", 0.0, 0.0, 0.0626], ["N", 0.1667, 0.3333, 0.0626], ["N", 0.3333, 0.6667, 0.0626], ["N", 0.3333, 0.1667, 0.0626], ["N", 0.5, 0.5, 0.0626], ["N", 0.6667, 0.8333, 0.0626], ["N", 0.5, 0.0, 0.0626], ["N", 0.6667, 0.3333, 0.0626], ["N", 0.8333, 0.6667, 0.0626], ["N", 0.8333, 0.1667, 0.0626], ["Ga", 0.0, 0.5, 0.1005], ["Ga", 0.1667, 0.8333, 0.1005], ["Ga", 0.0, 0.0, 0.1005], ["Ga", 0.1667, 0.3333, 0.1005], ["Ga", 0.3333, 0.6667, 0.1005], ["Ga", 0.3333, 0.1667, 0.1005], ["Ga", 0.5, 0.5, 0.1005], ["Ga", 0.6667, 0.8333, 0.1005], ["Ga", 0.5, 0.0, 0.1005], ["Ga", 0.6667, 0.3333, 0.1005], ["Ga", 0.8333, 0.6667, 0.1005], ["Ga", 0.8333, 0.1667, 0.1005], ["N", 0.1667, 0.6667, 0.1129], ["N", 0.3333, 1.0, 0.1129], ["N", 0.1667, 0.1667, 0.1129], ["N", 0.3333, 0.5, 0.1129], ["N", 0.5, 0.8333, 0.1129], ["N", 0.5, 0.3333, 0.1129], ["N", 0.6667, 0.6667, 0.1129], ["N", 0.8333, 1.0, 0.1129], ["N", 0.6667, 0.1667, 0.1129], ["N", 0.8333, 0.5, 0.1129], ["N", 0.0, 0.8333, 0.1129], ["N", 1.0, 0.3333, 0.1129], ["Ga", 0.1667, 0.6667, 0.1507], ["Ga", 0.3333, 1.0, 0.1507], ["Ga", 0.1667, 0.1667, 0.1507], ["Ga", 0.3333, 0.5, 0.1507], ["Ga", 0.5, 0.8333, 0.1507], ["Ga", 0.5, 0.3333, 0.1507], ["Ga", 0.6667, 0.6667, 0.1507], ["Ga", 0.8333, 1.0, 0.1507], ["Ga", 0.6667, 0.1667, 0.1507], ["Ga", 0.8333, 0.5, 0.1507], ["Ga", 0.0, 0.8333, 0.1507], ["Ga", 1.0, 0.3333, 0.1507], ["N", 0.0, 0.5, 0.1631], ["N", 0.1667, 0.8333, 0.1631], ["N", 0.0, 0.0, 0.1631], ["N", 0.1667, 0.3333, 0.1631], ["N", 0.3333, 0.6667, 0.1631], ["N", 0.3333, 0.1667, 0.1631], ["N", 0.5, 0.5, 0.1631], ["N", 0.6667, 0.8333, 0.1631], ["N", 0.5, 0.0, 0.1631], ["N", 0.6667, 0.3333, 0.1631], ["N", 0.8333, 0.6667, 0.1631], ["N", 0.8333, 0.1667, 0.1631], ["Ga", 0.0, 0.5, 0.2009], ["Ga", 0.1667, 0.8333, 0.2009], ["Ga", 0.0, 0.0, 0.2009], ["Ga", 0.1667, 0.3333, 0.2009], ["Ga", 0.3333, 0.6667, 0.2009], ["Ga", 0.3333, 0.1667, 0.2009], ["Ga", 0.5, 0.5, 0.2009], ["Ga", 0.6667, 0.8333, 0.2009], ["Ga", 0.5, 0.0, 0.2009], ["Ga", 0.6667, 0.3333, 0.2009], ["Ga", 0.8333, 0.6667, 0.2009], ["Ga", 0.8333, 0.1667, 0.2009], ["N", 0.1667, 0.6667, 0.2133], ["N", 0.3333, 1.0, 0.2133], ["N", 0.1667, 0.1667, 0.2133], ["N", 0.3333, 0.5, 0.2133], ["N", 0.5, 0.8333, 0.2133], ["N", 0.5, 0.3333, 0.2133], ["N", 0.6667, 0.6667, 0.2133], ["N", 0.8333, 1.0, 0.2133], ["N", 0.6667, 0.1667, 0.2133], ["N", 0.8333, 0.5, 0.2133], ["N", 0.0, 0.8333, 0.2133], ["N", 1.0, 0.3333, 0.2133], ["H", 0.3333, 1.0, 0.2331], ["H", 0.1667, 0.1667, 0.2331], ["H", 0.3333, 0.5, 0.2331], ["H", 0.5, 0.8333, 0.2331], ["H", 0.6667, 0.6667, 0.2331], ["H", 0.6667, 0.1667, 0.2331], ["H", 0.8333, 0.5, 0.2331], ["H", 0.0, 0.8333, 0.2331], ["H", 1.0, 0.3333, 0.2331], ["O", 0.153, 0.3652, 0.9657], ["Nb", 0.5308, 0.8657, 0.5996], ["O", 0.6529, 0.7882, 0.9634], ["O", 0.3102, 0.1471, 0.7609], ["O", 0.871, 0.9446, 0.6618], ["O", 0.4862, 0.9409, 0.8665], ["O", 0.5039, 0.2033, 0.9185], ["Nb", 0.7094, 0.7002, 0.8295], ["Ba", 0.2642, 0.6861, 0.7725], ["O", 0.652, 0.3552, 0.5809], ["Nb", 0.3629, 0.9527, 0.8333], ["Nb", 0.4632, 0.64, 0.7142], ["Ba", 0.7116, 0.0382, 0.8378], ["O", 0.0129, 0.0245, 0.9632], ["O", 0.771, 0.309, 0.6906], ["O", 0.3178, 0.6832, 0.9633], ["O", 0.6197, 0.7533, 0.8525], ["O", 0.3462, 0.6627, 0.5796], ["O", 0.9052, 0.0119, 0.7222], ["O", 0.2261, 0.4661, 0.6271], ["O", 0.635, 0.7075, 0.6979], ["Ba", 0.1549, 0.2486, 0.735], ["O", 0.2555, 0.0052, 0.8142], ["Nb", 0.3568, 0.5131, 0.6012], ["O", 0.6581, 0.3326, 0.9633], ["O", 0.576, 0.4936, 0.9226], ["O", 0.3685, 0.4475, 0.7105], ["Nb", 0.5049, 0.3148, 0.9437], ["Ba", 0.9091, 0.8659, 0.6122], ["O", 0.9717, 0.7981, 0.6952], ["Ba", 0.9365, 0.2238, 0.599], ["O", 0.2249, 0.3031, 0.8103], ["O", 0.3351, 0.1294, 0.5796], ["O", 0.3606, 0.1907, 0.9659], ["O", 0.5633, 0.5296, 0.8183], ["O", 0.1518, 0.8242, 0.5789], ["O", 0.987, 0.2316, 0.8379], ["Ba", 0.3304, 0.5072, 0.9245], ["Nb", 0.3846, 0.0461, 0.7468], ["Ba", 0.2223, 0.8358, 0.6844], ["Ba", 0.445, 0.2707, 0.8029], ["O", 0.2185, 0.3698, 0.5785], ["O", 0.6542, 0.8584, 0.5752], ["O", 0.8635, 0.2753, 0.8784], ["O", 0.4999, 0.038, 0.67], ["O", 0.1872, 0.8424, 0.9663], ["O", 0.4899, 0.9949, 0.9645], ["O", 0.3821, 0.719, 0.6943], ["Nb", 0.6454, 0.4996, 0.5979], ["O", 0.5298, 0.1172, 0.8275], ["O", 0.1873, 0.3799, 0.8795], ["Ba", 0.7285, 0.949, 0.7613], ["O", 0.248, 0.6485, 0.8795], ["O", 0.1782, 0.9623, 0.6261], ["O", 0.4662, 0.4385, 0.6186], ["Ba", 0.0549, 0.9438, 0.9098], ["O", 0.2287, 0.8845, 0.8637], ["Ba", 0.7605, 0.585, 0.6758], ["Nb", 0.3371, 0.8475, 0.948], ["O", 0.3622, 0.8665, 0.6192], ["O", 0.5172, 0.5338, 0.5752], ["O", 0.7965, 0.7737, 0.9181], ["O", 0.0274, 0.5774, 0.6712], ["Nb", 0.9575, 0.3873, 0.6743], ["O", 0.8644, 0.6937, 0.8419], ["O", 0.5024, 0.4937, 0.9655], ["Nb", 0.2898, 0.9678, 0.5995], ["O", 0.8251, 0.6536, 0.9651], ["O", 0.775, 0.8498, 0.8056], ["O", 0.1042, 0.4998, 0.816], ["O", 0.6719, 0.9999, 0.6189], ["O", 0.2554, 0.868, 0.737], ["Nb", 0.0469, 0.1922, 0.9467], ["O", 0.7607, 0.5745, 0.6268], ["O", 0.4969, 0.7046, 0.6199], ["O", 0.5112, 0.0344, 0.7672], ["Ba", 0.2905, 0.331, 0.6628], ["O", 0.9774, 0.4523, 0.579], ["Nb", 0.0774, 0.3294, 0.8004], ["O", 0.366, 0.8051, 0.8173], ["Ba", 0.6028, 0.8703, 0.6626], ["O", 0.1455, 0.4184, 0.7681], ["O", 0.4687, 0.9744, 0.577], ["Ba", 0.0919, 0.6094, 0.615], ["O", 0.2337, 0.858, 0.9171], ["Ba", 0.0372, 0.015, 0.8249], ["Nb", 0.5723, 0.2055, 0.6854], ["O", 0.2074, 0.2342, 0.9282], ["O", 0.9253, 0.1596, 0.7881], ["Ba", 0.9932, 0.5501, 0.8544], ["O", 0.9822, 0.0386, 0.5781], ["O", 0.4488, 0.8365, 0.9181], ["O", 0.9258, 0.3306, 0.6414], ["O", 0.484, 0.1636, 0.7175], ["Ba", 0.3518, 0.5572, 0.8421], ["Nb", 0.9683, 0.9628, 0.6924], ["Nb", 0.3354, 0.8322, 0.8882], ["O", 0.0732, 0.337, 0.6898], ["Ba", 0.7003, 0.1369, 0.9244], ["O", 0.484, 0.7096, 0.7479], ["Nb", 0.009, 0.2322, 0.8753], ["Nb", 0.6935, 0.6645, 0.9442], ["O", 0.5293, 0.3231, 0.6694], ["O", 0.7954, 0.6533, 0.5783], ["O", 0.9934, 0.0534, 0.8716], ["O", 0.8663, 0.1801, 0.9638], ["O", 0.1557, 0.0959, 0.6902], ["O", 0.9502, 0.1671, 0.9152]]}, "structure_after_r2scan": {"lattice_angstrom": [[9.567, 5.524, 0.0], [-9.567, 5.524, 0.0], [0.0, 0.0, 51.699]], "sites_fractional": [["Ga", 0.999, 0.4966, 0.5456], ["Ga", 0.1654, 0.831, 0.5421], ["Ga", 0.0007, 0.0084, 0.5447], ["Ga", 0.1782, 0.3372, 0.5437], ["Ga", 0.3347, 0.6667, 0.5437], ["Ga", 0.3344, 0.1635, 0.5445], ["Ga", 0.5022, 0.5044, 0.5405], ["Ga", 0.6643, 0.8318, 0.5407], ["Ga", 0.4966, 0.9966, 0.5418], ["Ga", 0.6673, 0.3383, 0.5448], ["Ga", 0.8307, 0.6675, 0.5431], ["Ga", 0.8346, 0.1647, 0.5358], ["N", 0.1651, 0.6628, 0.5312], ["N", 0.3317, 0.9985, 0.5298], ["N", 0.1719, 0.1687, 0.531], ["N", 0.3356, 0.5037, 0.5293], ["N", 0.4973, 0.8323, 0.5292], ["N", 0.4997, 0.3321, 0.5311], ["N", 0.6692, 0.6691, 0.5287], ["N", 0.832, 0.9978, 0.5287], ["N", 0.667, 0.17, 0.5316], ["N", 0.8345, 0.5005, 0.5313], ["N", 0.9991, 0.8369, 0.5318], ["N", 0.0053, 0.332, 0.5309], ["Ga", 0.1668, 0.666, 0.4933], ["Ga", 0.3324, 0.0, 0.4925], ["Ga", 0.1678, 0.1671, 0.4933], ["Ga", 0.3335, 0.501, 0.4923], ["Ga", 0.4988, 0.8324, 0.4922], ["Ga", 0.4993, 0.3324, 0.4931], ["Ga", 0.6674, 0.6669, 0.4918], ["Ga", 0.8336, 0.9979, 0.4914], ["Ga", 0.6647, 0.1675, 0.4923], ["Ga", 0.8338, 0.5003, 0.4934], ["Ga", 0.9995, 0.834, 0.4934], ["Ga", 0.0035, 0.3359, 0.4925], ["N", 0.0, 0.5, 0.4801], ["N", 0.1667, 0.8333, 0.4801], ["N", 0.0, 0.0, 0.4801], ["N", 0.1667, 0.3333, 0.4801], ["N", 0.3333, 0.6667, 0.4801], ["N", 0.3333, 0.1667, 0.4801], ["N", 0.5, 0.5, 0.4801], ["N", 0.6667, 0.8333, 0.4801], ["N", 0.5, 0.0, 0.4801], ["N", 0.6667, 0.3333, 0.4801], ["N", 0.8333, 0.6667, 0.4801], ["N", 0.8333, 0.1667, 0.4801], ["Ga", 0.0, 0.5, 0.4422], ["Ga", 0.1667, 0.8333, 0.4422], ["Ga", 0.0, 0.0, 0.4422], ["Ga", 0.1667, 0.3333, 0.4422], ["Ga", 0.3333, 0.6667, 0.4422], ["Ga", 0.3333, 0.1667, 0.4422], ["Ga", 0.5, 0.5, 0.4422], ["Ga", 0.6667, 0.8333, 0.4422], ["Ga", 0.5, 0.0, 0.4422], ["Ga", 0.6667, 0.3333, 0.4422], ["Ga", 0.8333, 0.6667, 0.4422], ["Ga", 0.8333, 0.1667, 0.4422], ["N", 0.1667, 0.6667, 0.4299], ["N", 0.3333, 1.0, 0.4299], ["N", 0.1667, 0.1667, 0.4299], ["N", 0.3333, 0.5, 0.4299], ["N", 0.5, 0.8333, 0.4299], ["N", 0.5, 0.3333, 0.4299], ["N", 0.6667, 0.6667, 0.4299], ["N", 0.8333, 1.0, 0.4299], ["N", 0.6667, 0.1667, 0.4299], ["N", 0.8333, 0.5, 0.4299], ["N", 0.0, 0.8333, 0.4299], ["N", 1.0, 0.3333, 0.4299], ["Ga", 0.1667, 0.6667, 0.392], ["Ga", 0.3333, 1.0, 0.392], ["Ga", 0.1667, 0.1667, 0.392], ["Ga", 0.3333, 0.5, 0.392], ["Ga", 0.5, 0.8333, 0.392], ["Ga", 0.5, 0.3333, 0.392], ["Ga", 0.6667, 0.6667, 0.392], ["Ga", 0.8333, 1.0, 0.392], ["Ga", 0.6667, 0.1667, 0.392], ["Ga", 0.8333, 0.5, 0.392], ["Ga", 0.0, 0.8333, 0.392], ["Ga", 1.0, 0.3333, 0.392], ["N", 0.0, 0.5, 0.3796], ["N", 0.1667, 0.8333, 0.3796], ["N", 0.0, 0.0, 0.3796], ["N", 0.1667, 0.3333, 0.3796], ["N", 0.3333, 0.6667, 0.3796], ["N", 0.3333, 0.1667, 0.3796], ["N", 0.5, 0.5, 0.3796], ["N", 0.6667, 0.8333, 0.3796], ["N", 0.5, 0.0, 0.3796], ["N", 0.6667, 0.3333, 0.3796], ["N", 0.8333, 0.6667, 0.3796], ["N", 0.8333, 0.1667, 0.3796], ["Ga", 0.0, 0.5, 0.3418], ["Ga", 0.1667, 0.8333, 0.3418], ["Ga", 0.0, 0.0, 0.3418], ["Ga", 0.1667, 0.3333, 0.3418], ["Ga", 0.3333, 0.6667, 0.3418], ["Ga", 0.3333, 0.1667, 0.3418], ["Ga", 0.5, 0.5, 0.3418], ["Ga", 0.6667, 0.8333, 0.3418], ["Ga", 0.5, 0.0, 0.3418], ["Ga", 0.6667, 0.3333, 0.3418], ["Ga", 0.8333, 0.6667, 0.3418], ["Ga", 0.8333, 0.1667, 0.3418], ["N", 0.1667, 0.6667, 0.3294], ["N", 0.3333, 1.0, 0.3294], ["N", 0.1667, 0.1667, 0.3294], ["N", 0.3333, 0.5, 0.3294], ["N", 0.5, 0.8333, 0.3294], ["N", 0.5, 0.3333, 0.3294], ["N", 0.6667, 0.6667, 0.3294], ["N", 0.8333, 1.0, 0.3294], ["N", 0.6667, 0.1667, 0.3294], ["N", 0.8333, 0.5, 0.3294], ["N", 0.0, 0.8333, 0.3294], ["N", 1.0, 0.3333, 0.3294], ["H", 0.3333, 1.0, 0.3097], ["H", 0.1667, 0.1667, 0.3097], ["H", 0.3333, 0.5, 0.3097], ["H", 0.5, 0.8333, 0.3097], ["H", 0.6667, 0.6667, 0.3097], ["H", 0.6667, 0.1667, 0.3097], ["H", 0.8333, 0.5, 0.3097], ["H", 0.0, 0.8333, 0.3097], ["H", 1.0, 0.3333, 0.3097], ["Ga", 0.0001, 0.4989, 0.0065], ["Ga", 0.1647, 0.8342, 0.001], ["Ga", 0.9994, 0.0014, 0.9988], ["Ga", 0.168, 0.3389, 0.0006], ["Ga", 0.3324, 0.6671, 0.9998], ["Ga", 0.3347, 0.17, 0.0001], ["Ga", 0.5, 0.4994, 0.0005], ["Ga", 0.6643, 0.8281, 0.9983], ["Ga", 0.4988, 0.0004, 0.9997], ["Ga", 0.6646, 0.3325, 0.9992], ["Ga", 0.8323, 0.6665, 0.0003], ["Ga", 0.834, 0.1658, 0.9982], ["N", 0.1661, 0.667, 0.0133], ["N", 0.333, 0.0012, 0.0125], ["N", 0.1664, 0.1694, 0.012], ["N", 0.3339, 0.5033, 0.0126], ["N", 0.5003, 0.8338, 0.0117], ["N", 0.5022, 0.3341, 0.0133], ["N", 0.667, 0.6661, 0.013], ["N", 0.8305, 0.9973, 0.0114], ["N", 0.6671, 0.1664, 0.0112], ["N", 0.8322, 0.4986, 0.0123], ["N", 0.9987, 0.835, 0.012], ["N", 0.998, 0.3316, 0.0134], ["Ga", 0.1684, 0.6681, 0.0511], ["Ga", 0.3341, 0.0011, 0.0501], ["Ga", 0.1667, 0.1667, 0.0498], ["Ga", 0.3338, 0.5006, 0.0502], ["Ga", 0.501, 0.8337, 0.0496], ["Ga", 0.5002, 0.3335, 0.0503], ["Ga", 0.6663, 0.667, 0.0501], ["Ga", 0.8325, 0.999, 0.0493], ["Ga", 0.6669, 0.1666, 0.0494], ["Ga", 0.8311, 0.4997, 0.0507], ["Ga", 0.9996, 0.8342, 0.05], ["Ga", 0.9994, 0.3311, 0.051], ["N", 0.0, 0.5, 0.0626], ["N", 0.1667, 0.8333, 0.0626], ["N", 0.0, 0.0, 0.0626], ["N", 0.1667, 0.3333, 0.0626], ["N", 0.3333, 0.6667, 0.0626], ["N", 0.3333, 0.1667, 0.0626], ["N", 0.5, 0.5, 0.0626], ["N", 0.6667, 0.8333, 0.0626], ["N", 0.5, 0.0, 0.0626], ["N", 0.6667, 0.3333, 0.0626], ["N", 0.8333, 0.6667, 0.0626], ["N", 0.8333, 0.1667, 0.0626], ["Ga", 0.0, 0.5, 0.1005], ["Ga", 0.1667, 0.8333, 0.1005], ["Ga", 0.0, 0.0, 0.1005], ["Ga", 0.1667, 0.3333, 0.1005], ["Ga", 0.3333, 0.6667, 0.1005], ["Ga", 0.3333, 0.1667, 0.1005], ["Ga", 0.5, 0.5, 0.1005], ["Ga", 0.6667, 0.8333, 0.1005], ["Ga", 0.5, 0.0, 0.1005], ["Ga", 0.6667, 0.3333, 0.1005], ["Ga", 0.8333, 0.6667, 0.1005], ["Ga", 0.8333, 0.1667, 0.1005], ["N", 0.1667, 0.6667, 0.1129], ["N", 0.3333, 1.0, 0.1129], ["N", 0.1667, 0.1667, 0.1129], ["N", 0.3333, 0.5, 0.1129], ["N", 0.5, 0.8333, 0.1129], ["N", 0.5, 0.3333, 0.1129], ["N", 0.6667, 0.6667, 0.1129], ["N", 0.8333, 1.0, 0.1129], ["N", 0.6667, 0.1667, 0.1129], ["N", 0.8333, 0.5, 0.1129], ["N", 0.0, 0.8333, 0.1129], ["N", 1.0, 0.3333, 0.1129], ["Ga", 0.1667, 0.6667, 0.1507], ["Ga", 0.3333, 1.0, 0.1507], ["Ga", 0.1667, 0.1667, 0.1507], ["Ga", 0.3333, 0.5, 0.1507], ["Ga", 0.5, 0.8333, 0.1507], ["Ga", 0.5, 0.3333, 0.1507], ["Ga", 0.6667, 0.6667, 0.1507], ["Ga", 0.8333, 1.0, 0.1507], ["Ga", 0.6667, 0.1667, 0.1507], ["Ga", 0.8333, 0.5, 0.1507], ["Ga", 0.0, 0.8333, 0.1507], ["Ga", 1.0, 0.3333, 0.1507], ["N", 0.0, 0.5, 0.1631], ["N", 0.1667, 0.8333, 0.1631], ["N", 0.0, 0.0, 0.1631], ["N", 0.1667, 0.3333, 0.1631], ["N", 0.3333, 0.6667, 0.1631], ["N", 0.3333, 0.1667, 0.1631], ["N", 0.5, 0.5, 0.1631], ["N", 0.6667, 0.8333, 0.1631], ["N", 0.5, 0.0, 0.1631], ["N", 0.6667, 0.3333, 0.1631], ["N", 0.8333, 0.6667, 0.1631], ["N", 0.8333, 0.1667, 0.1631], ["Ga", 0.0, 0.5, 0.2009], ["Ga", 0.1667, 0.8333, 0.2009], ["Ga", 0.0, 0.0, 0.2009], ["Ga", 0.1667, 0.3333, 0.2009], ["Ga", 0.3333, 0.6667, 0.2009], ["Ga", 0.3333, 0.1667, 0.2009], ["Ga", 0.5, 0.5, 0.2009], ["Ga", 0.6667, 0.8333, 0.2009], ["Ga", 0.5, 0.0, 0.2009], ["Ga", 0.6667, 0.3333, 0.2009], ["Ga", 0.8333, 0.6667, 0.2009], ["Ga", 0.8333, 0.1667, 0.2009], ["N", 0.1667, 0.6667, 0.2133], ["N", 0.3333, 1.0, 0.2133], ["N", 0.1667, 0.1667, 0.2133], ["N", 0.3333, 0.5, 0.2133], ["N", 0.5, 0.8333, 0.2133], ["N", 0.5, 0.3333, 0.2133], ["N", 0.6667, 0.6667, 0.2133], ["N", 0.8333, 1.0, 0.2133], ["N", 0.6667, 0.1667, 0.2133], ["N", 0.8333, 0.5, 0.2133], ["N", 0.0, 0.8333, 0.2133], ["N", 1.0, 0.3333, 0.2133], ["H", 0.3333, 1.0, 0.2331], ["H", 0.1667, 0.1667, 0.2331], ["H", 0.3333, 0.5, 0.2331], ["H", 0.5, 0.8333, 0.2331], ["H", 0.6667, 0.6667, 0.2331], ["H", 0.6667, 0.1667, 0.2331], ["H", 0.8333, 0.5, 0.2331], ["H", 0.0, 0.8333, 0.2331], ["H", 1.0, 0.3333, 0.2331], ["O", 0.1502, 0.3613, 0.9657], ["Nb", 0.5372, 0.8676, 0.5993], ["O", 0.653, 0.7906, 0.9633], ["O", 0.3313, 0.1885, 0.7603], ["O", 0.863, 0.9435, 0.6628], ["O", 0.4721, 0.9314, 0.8702], ["O", 0.5098, 0.2185, 0.9178], ["Nb", 0.7069, 0.7187, 0.8283], ["Ba", 0.278, 0.7124, 0.7769], ["O", 0.6553, 0.3574, 0.5809], ["Nb", 0.366, 0.9797, 0.834], ["Nb", 0.4638, 0.6735, 0.7154], ["Ba", 0.6973, 0.0337, 0.8422], ["O", 0.0115, 0.0242, 0.9632], ["O", 0.7756, 0.346, 0.6934], ["O", 0.3136, 0.6786, 0.9645], ["O", 0.6276, 0.7681, 0.8543], ["O", 0.3555, 0.668, 0.5794], ["O", 0.8963, 0.0374, 0.7221], ["O", 0.2225, 0.4648, 0.6262], ["O", 0.6292, 0.7304, 0.6977], ["Ba", 0.1521, 0.2704, 0.737], ["O", 0.2648, 0.0143, 0.8097], ["Nb", 0.3621, 0.5177, 0.6016], ["O", 0.6608, 0.3313, 0.9633], ["O", 0.5813, 0.5017, 0.9228], ["O", 0.3612, 0.4813, 0.713], ["Nb", 0.5091, 0.3213, 0.9443], ["Ba", 0.8845, 0.8726, 0.6113], ["O", 0.968, 0.8193, 0.7002], ["Ba", 0.9713, 0.25, 0.6024], ["O", 0.2313, 0.3186, 0.8175], ["O", 0.3338, 0.1277, 0.5795], ["O", 0.3619, 0.191, 0.9654], ["O", 0.554, 0.5589, 0.8157], ["O", 0.1656, 0.8221, 0.5781], ["O", 0.9748, 0.2725, 0.8382], ["Ba", 0.3284, 0.5097, 0.9277], ["Nb", 0.3873, 0.0638, 0.7501], ["Ba", 0.2215, 0.866, 0.6896], ["Ba", 0.4501, 0.3012, 0.8041], ["O", 0.2259, 0.3746, 0.5783], ["O", 0.6566, 0.8491, 0.5752], ["O", 0.8389, 0.2642, 0.8804], ["O", 0.5289, 0.0987, 0.6643], ["O", 0.1705, 0.8206, 0.9661], ["O", 0.4827, 0.9834, 0.9633], ["O", 0.3853, 0.7577, 0.6958], ["Nb", 0.6488, 0.5013, 0.5982], ["O", 0.5296, 0.1476, 0.8329], ["O", 0.1706, 0.3997, 0.882], ["Ba", 0.7309, 0.981, 0.7628], ["O", 0.1875, 0.6679, 0.8734], ["O", 0.1669, 0.9448, 0.6245], ["O", 0.4701, 0.4439, 0.6193], ["Ba", 0.056, 0.9636, 0.9052], ["O", 0.2383, 0.9403, 0.8638], ["Ba", 0.7622, 0.615, 0.6763], ["Nb", 0.3238, 0.8387, 0.9475], ["O", 0.3779, 0.8789, 0.6198], ["O", 0.5202, 0.534, 0.5754], ["O", 0.8043, 0.7813, 0.9183], ["O", 0.033, 0.6078, 0.6725], ["Nb", 0.9595, 0.4172, 0.6765], ["O", 0.8573, 0.6966, 0.8373], ["O", 0.5016, 0.493, 0.9656], ["Nb", 0.2938, 0.9677, 0.5996], ["O", 0.824, 0.6512, 0.9651], ["O", 0.773, 0.8782, 0.8067], ["O", 0.1166, 0.5276, 0.8155], ["O", 0.6892, 0.9974, 0.6175], ["O", 0.2471, 0.8852, 0.7435], ["Nb", 0.0428, 0.1893, 0.9463], ["O", 0.7635, 0.5791, 0.627], ["O", 0.4979, 0.7071, 0.6207], ["O", 0.5207, 0.0624, 0.7703], ["Ba", 0.2942, 0.3591, 0.6666], ["O", 0.987, 0.4607, 0.5796], ["Nb", 0.0982, 0.3536, 0.8027], ["O", 0.3955, 0.8408, 0.8202], ["Ba", 0.6011, 0.9007, 0.6628], ["O", 0.1892, 0.4475, 0.7721], ["O", 0.4787, 0.9784, 0.5768], ["Ba", 0.0859, 0.6215, 0.6168], ["O", 0.2443, 0.8968, 0.9182], ["Ba", 0.0435, 0.0274, 0.8217], ["Nb", 0.5779, 0.2332, 0.6876], ["O", 0.2016, 0.2313, 0.9276], ["O", 0.9656, 0.186, 0.7861], ["Ba", 0.947, 0.5147, 0.8505], ["O", 0.981, 0.0502, 0.5774], ["O", 0.3811, 0.7737, 0.9166], ["O", 0.9281, 0.357, 0.6436], ["O", 0.4711, 0.1275, 0.7164], ["Ba", 0.3514, 0.5904, 0.8464], ["Nb", 0.9612, 0.98, 0.6939], ["Nb", 0.3043, 0.8384, 0.8875], ["O", 0.0736, 0.3652, 0.692], ["Ba", 0.7015, 0.149, 0.9249], ["O", 0.4966, 0.7488, 0.7487], ["Nb", 0.9988, 0.2457, 0.8754], ["Nb", 0.6986, 0.6706, 0.9438], ["O", 0.5282, 0.3587, 0.6778], ["O", 0.7978, 0.6553, 0.5783], ["O", 0.9876, 0.0732, 0.8673], ["O", 0.865, 0.1803, 0.9637], ["O", 0.1487, 0.113, 0.6905], ["O", 0.9458, 0.1632, 0.9146]]}, "definitions": "The barrier for holes is the channel's valence edge less the insulator's, and that for electrons is the insulator's conduction edge less the channel's. By our own rule, the glass's valence edge passes over one filled level for every 20 anions, which in oxides usually puts it 0.2 to 0.7 eV under the highest, and with nitrogen can put it further. Its conduction edge passes over up to as many empty levels that are spread over fewer than ten atoms.", "run_times": ["r²SCAN and HSE06 on the channel's crystal (4 atoms): 11 s on 16 vCPUs (Intel Xeon).", "melt, quench and vibrations of the glass with PET-MAD, 6 runs (99 atoms): 798 to 854 s each on 4 vCPUs (Intel Xeon).", "r²SCAN relaxation of the glass in the DFT code, 6 runs (99 atoms): 223 to 565 s each on 16 vCPUs (AMD EPYC, Intel Xeon).", "levels of the glass in the DFT code, once with HSE06 and twice with dielectric-dependent PBE0, 6 runs (99 atoms): 381 to 558 s each on 16 vCPUs (AMD EPYC, Intel Xeon).", "melt and quench of the insulator on the channel with PET-MAD, 10 runs (276 atoms): 1,013 to 7,109 s each on 16 vCPUs (AMD EPYC).", "r²SCAN relaxation of the stack in the DFT code, 10 runs (366 atoms): 547 to 914 s each on 16 vCPUs (AMD EPYC)."]}